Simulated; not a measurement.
{"formula": "BaCaZr2O6", "space_group": "Imm2", "property": "orbital make-up of the electronic states", "method": {"name": "r²SCAN, with Löwdin's projections of the states", "program": "our DFT code", "known_error": "In our tests on 61 crystals, our DFT code and VASP agreed within 0.05 eV on a centre and 1 point on a share nine times in ten, but another choice of orbitals often changes a share by 10 to 60% of itself, and typically moves a centre by 0.1 eV, or by 0.3 for an early metal's d and 0.7 for a metal's p."}, "notes": ["Our DFT code projects the states on free atoms' orbitals, made orthogonal by Löwdin's method, and our own script averages over energy, so counts and shares are approximate.", "A shell's centre is the mean energy of the middle 80% of its filled states, over all its element's atoms, and its marks are the means around their 10% and 90% points. Its count includes its share of the bonds, so a formally empty shell has one too.", "What a shell has below the lowest energy that is counted, as in the 2s bands of N, O and F, is left out, so its count can be short.", "Energies are from the valence-band top, and states are counted down to −12 eV, or −17 for Ba 5p. A shell may have gaps between its marks, so its centre is a mean and needn't be a level. Weight in a distant band can pull a mark far out, and the centre too.", "The shares of the highest filled and the lowest empty state are means over any states that are degenerate with them. Those within 0.3 eV can differ, since a flatter band nearby can outweigh that state.", "The rest of the states lies in shells that aren't named, such as most elements' outer s, or in no orbital, as between the atoms. Most metals' empty p shells aren't projected on, so their neighbours' counts and shares take in part of that weight.", "The empty d shells of Ba and Ca are projected on for the shares, and not for the counts.", "The d shells of Ba and Ca are wide enough to take in part of the neighbours' states, so their weight in the filled states can be too high.", "These states are calculated without spin–orbit coupling, which would split Ba 5p.", "The remaining notes are on the crystal's structure and ground state.", "The gap in r²SCAN is typically 20 to 30% too narrow, by our tests."], "caution": "The crystal's structure or ground state is in some doubt; see the notes after the results.", "values": {"filled_shells": {"Ba 5p": {"electrons_per_atom": 5.9, "centre_eV": -10.08, "lower_mark_eV": -10.3, "upper_mark_eV": -8.5}, "Zr 4d": {"electrons_per_atom": 1.8, "centre_eV": -2.65, "lower_mark_eV": -3.6, "upper_mark_eV": -1.3}, "O 2p": {"electrons_per_atom": 5.1, "centre_eV": -1.59, "lower_mark_eV": -3.2, "upper_mark_eV": -0.4}}, "shares_within_0.3_eV_of_the_valence_band_top_percent": {"O 2p": 94, "Ba 5d": 1, "Ca 3d": 1, "Zr 4d": 1, "the rest": 3}, "shares_within_0.3_eV_of_the_conduction_band_bottom_percent": {"Zr 4d": 86, "Ba 5d": 6, "O 2p": 4, "Ca 3d": 3, "the rest": 2}, "shares_of_the_highest_filled_state_percent": {"O 2p": 96, "Ba 5d": 2, "Ca 3d": 1, "the rest": 1}, "shares_of_the_lowest_empty_state_percent": {"Zr 4d": 79, "Ba 5d": 12, "O 2p": 5, "Ca 3d": 2, "the rest": 3}}, "structure": {"cell": {"a": 5.873, "b": 8.176, "c": 5.823}, "sites": [["Ba", "2a", 0, 0, 0], ["Ca", "2b", 0, 0.5, 0.0279], ["Zr", "4d", 0, 0.2506, 0.5037], ["O", "2a", 0, 0, 0.4438], ["O", "2b", 0, 0.5, 0.6095], ["O", "8e", 0.2332, 0.2955, 0.2328]], "relaxed_in": "r²SCAN", "starting_structure": "a calculated one from the Materials Project"}, "ground_state": {"method": "r²SCAN", "program": "our DFT code", "energy_above_hull_meV_per_atom": 44, "magnetic_order": "none"}, "notes_on_the_results": {"notes": ["The highest energy at which Ba 5p holds most of the states is −9.79 eV, and the next band begins 6.10 eV above that.", "The remaining notes are on the crystal's structure and ground state.", "Learned potentials relaxed some other structures of this formula and put them higher, and DFT didn't calculate them, so one may still be lower."]}, "run_times": {"this_property": ["Our DFT code, r²SCAN single point with density of states, 2 runs (10 atoms, 6×6×6 k-mesh, 14×14×14 k-mesh for the density of states): 29 to 37 s each on 16 vCPUs (AMD EPYC).", "Of these, the runs added for the analysis of the shells (methods run: r²SCAN) used 7.7 vCPU-minutes.", "Of these, the runs added for the analysis of the band edges (methods run: r²SCAN) used 9.9 vCPU-minutes.", "A calculation may also rest on runs that weren't added for it."]}}